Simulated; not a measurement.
{"formula": "KSrCoH6", "space_group": "F-43m", "property": "orbital make-up of the electronic states", "method": {"name": "r²SCAN, with Löwdin's projections of the states", "program": "our DFT code", "known_error": "In our tests on 61 crystals, our DFT code and VASP agreed within 0.05 eV on a centre and 1 point on a share nine times in ten, but another choice of orbitals often changes a share by 10 to 60% of itself, and typically moves a centre by 0.1 eV, or by 0.3 for an early metal's d and 0.7 for a metal's p."}, "notes": ["Our DFT code projects the states on free atoms' orbitals, made orthogonal by Löwdin's method, and our own script averages over energy, so counts and shares are approximate.", "A shell's centre is the mean energy of the middle 80% of its filled states, over all its element's atoms, and its marks are the means around their 10% and 90% points. Its count includes its share of the bonds, so a formally empty shell has one too.", "Energies are from the valence-band top, and states are counted down to −12 eV, or −17 for K 3p. A shell may have gaps between its marks, so its centre is a mean and needn't be a level. Weight in a distant band can pull a mark far out, and the centre too.", "The shares of the highest filled and the lowest empty state are means over any states that are degenerate with them. Those within 0.3 eV can differ, since a flatter band nearby can outweigh that state.", "The rest of the states lies in shells that aren't named, such as most elements' outer s, or in no orbital, as between the atoms. Most metals' empty p shells aren't projected on, so their neighbours' counts and shares take in part of that weight.", "The empty d shell of Sr is projected on for the shares, and not for the counts.", "The d shell of Sr is wide enough to take in part of the neighbours' states, so its weight in the filled states can be too high.", "The remaining notes are on the crystal's structure and ground state.", "The gap in r²SCAN is typically 20 to 30% too narrow, by our tests."], "structure": {"cell": {"a": 7.536}, "sites": [["K", "4a", 0, 0, 0], ["Sr", "4b", 0.5, 0.5, 0.5], ["Co", "4c", 0.25, 0.25, 0.25], ["H", "24g", 0.0448, 0.25, 0.25]], "relaxed_in": "r²SCAN", "starting_structure": "a calculated one, made by putting other elements into a structure from the Materials Project or the Crystallography Open Database and relaxing it with the learned potential PET-OMat"}, "values": {"filled_shells": {"K 3p": {"electrons_per_atom": 6.0, "centre_eV": -12.46, "lower_mark_eV": -12.5, "upper_mark_eV": -12.4}, "Co 3d": {"electrons_per_atom": 7.9, "centre_eV": -0.58, "lower_mark_eV": -2.8, "upper_mark_eV": 0.0}, "H 1s": {"electrons_per_atom": 1.4, "centre_eV": -2.37, "lower_mark_eV": -4.8, "upper_mark_eV": -1.6}}, "shares_within_0.3_eV_of_the_valence_band_top_percent": {"Co 3d": 96, "Sr 4d": 1, "H 1s": 1, "the rest": 2}, "shares_within_0.3_eV_of_the_conduction_band_bottom_percent": {"Co 3d": 42, "Sr 4d": 33, "H 1s": 18, "the rest": 7}, "shares_of_the_highest_filled_state_percent": {"Co 3d": 98, "the rest": 2}, "shares_of_the_lowest_empty_state_percent": {"Co 3d": 45, "Sr 4d": 30, "H 1s": 18, "the rest": 7}}, "ground_state": {"method": "r²SCAN", "program": "our DFT code", "energy_above_hull_meV_per_atom": 0, "magnetic_order": "none"}, "notes_on_the_results": {"notes": ["The highest energy at which K 3p holds most of the states is −12.42 eV, and the next band begins 6.20 eV above that."]}, "run_times": {"this_property": ["Our DFT code, r²SCAN single point with density of states, 2 runs (9 atoms, 6×6×6 k-mesh, 13×13×13 k-mesh for the density of states): 25 to 26 s each on 4 vCPUs (Intel Xeon).", "Of these, the runs added for the analysis of the shells (methods run: r²SCAN) used 1.7 vCPU-minutes.", "Of these, the runs added for the analysis of the band edges (methods run: r²SCAN) used 1.7 vCPU-minutes.", "A calculation may also rest on runs that weren't added for it."]}}